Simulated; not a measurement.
{"formula": "KCd2SbBr8", "space_group": "P2/m", "property": "electric field gradients and quadrupole couplings", "method": {"name": "r²SCAN+rVV10", "program": "dft", "known_error": "In our tests on 74 crystals, 83 quadrupole couplings of various elements lay typically 10% from the measured ones, and within 25% four times in five, though small ones can be far off."}, "notes": ["The gradients are for atoms at rest. Vzz is the tensor's principal value of largest size. A coupling is the size of eQVzz/h, for the isotope's tabulated quadrupole moment Q (Stone, IAEA, INDC(NDS)-0833, 2021). A site's number counts its element's sites in the structure's order.", "Spin–orbit coupling is left out, which can move the gradients at and beside Sb. In our tests it moved some heavy elements' by next to nothing, and Bi's in Bi₂Se₃ by over half.", "The remaining notes are on the crystal's structure and ground state.", "The gap of a halide in r²SCAN+rVV10 is typically 25 to 35% too narrow, by our tests."], "caution": "Some of these results are doubtful; see the notes after them.", "structure": {"cell": {"a": 6.473, "b": 8.49, "c": 6.865, "beta": 90.48}, "sites": [["K", "1a", 0, 0, 0], ["Cd", "2l", 0.5, 0.2443, 0.5], ["Sb", "1b", 0, 0.5, 0], ["Br", "2m", 0.2641, 0, 0.6297], ["Br", "2n", 0.2538, 0.5, 0.6546], ["Br", "4o", 0.2635, 0.2746, 0.1632]], "relaxed_in": "r²SCAN+rVV10", "starting_structure": "a calculated one from the Alexandria database"}, "values": {"sites": {"K": {"Vzz_1e21_V_per_m2": -0.33, "asymmetry": 0.9, "isotope": "39K", "quadrupole_coupling_size_MHz": 0.487, "highest_NQR_line_MHz": 0.274}, "Cd": {"Vzz_1e21_V_per_m2": -1.93, "asymmetry": 0.65}, "Sb": {"Vzz_1e21_V_per_m2": 6.19, "asymmetry": 0.05, "isotope": "121Sb", "quadrupole_coupling_size_MHz": 81.2, "highest_NQR_line_MHz": 24.4}, "Br1": {"Vzz_1e21_V_per_m2": 19.8, "asymmetry": 0.99, "isotope": "79Br", "quadrupole_coupling_size_MHz": 148, "highest_NQR_line_MHz": 84.9}, "Br2": {"Vzz_1e21_V_per_m2": -28.1, "asymmetry": 0.87, "Vzz_axis": "at 80° to its shortest bond (to Cd)", "isotope": "79Br", "quadrupole_coupling_size_MHz": 210, "highest_NQR_line_MHz": 117}, "Br3": {"Vzz_1e21_V_per_m2": 32.1, "asymmetry": 0.36, "Vzz_axis": "at 28° to its shortest bond (to Cd)", "isotope": "79Br", "quadrupole_coupling_size_MHz": 239, "highest_NQR_line_MHz": 122}}}, "ground_state": {"method": "r²SCAN+rVV10", "program": "dft", "energy_above_hull_meV_per_atom": 86, "magnetic_order": "none"}, "notes_on_the_results": {"notes": ["By Löwdin's projections, Br1's p orbital along the axis of Vzz holds 1.81 electrons, and the two across it 1.92 each on average; Br2's p orbital along the axis of Vzz holds 1.96 electrons, and the two across it 1.77 each on average; Br3's p orbital along the axis of Vzz holds 1.65 electrons, and the two across it 1.93 each on average. These counts move charge from anions to cations, so they compare only between sites with like neighbours, and to about 0.03 electron. In our tests such counts followed large changes of a gradient, but not always those of about 10%.", "Where the asymmetry is near 1, Vzz's sign and axis say little.", "The remaining notes are on the crystal's structure and ground state.", "The crystal's relaxation moved far from the starting structure.", "The crystal's relaxation began in space group P-1 with 12 atoms in the primitive cell, and ended within 0.03 Å of the higher symmetry of space group P2/m."]}, "run_times": {"this_property": ["r²SCAN+rVV10 single point with electric field gradients (12 atoms, 96 k-points): 28 s on 16 vCPUs (Intel Xeon).", "r²SCAN+rVV10 single point (12 atoms, 96 k-points): 14 s on 16 vCPUs (Intel Xeon).", "Together these used 11 vCPU-minutes."]}}